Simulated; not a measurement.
{"formula": "PdPtSb6", "space_group": "C2/m", "property": "electric field gradients and quadrupole couplings", "method": {"name": "r²SCAN+rVV10", "program": "our DFT code", "known_error": "These runs use's own PAW data, which differ from the ground state's."}, "notes": ["The gradients are for atoms at rest. Vzz is the tensor's principal value of largest size. A coupling is the size of eQVzz/h, for the isotope's tabulated quadrupole moment Q (Stone, IAEA, INDC(NDS)-0833, 2021). A site's number counts its element's sites in the structure's order.", "Spin–orbit coupling is left out, which can move the gradients at and beside Pt and Sb. In our tests it moved some heavy elements' by next to nothing, and Bi's in Bi₂Se₃ by over half.", "We haven't compared a gradient at Pt with measurement, so the known error doesn't cover it."], "caution": "Some of these results are doubtful; see the notes after them.", "structure": {"cell": {"a": 13.335, "b": 9.452, "c": 9.462, "beta": 134.7}, "sites": [["Pd", "4e", 0.25, 0.25, 0], ["Pt", "4f", 0.25, 0.25, 0.5], ["Sb", "4i", 0.1538, 0, 0.8099], ["Sb", "4i", 0.157, 0, 0.5063], ["Sb", "8j", 0.0004, 0.3463, 0.6561], ["Sb", "8j", 0.1533, 0.156, 0.154]], "relaxed_in": "r²SCAN+rVV10", "starting_structure": "a calculated one from the Alexandria database"}, "values": {"sites": {"Pd": {"Vzz_1e21_V_per_m2": -0.64, "asymmetry": 0.35, "isotope": "105Pd", "quadrupole_coupling_size_MHz": 10.2, "highest_NQR_line_MHz": 2.99}, "Pt": {"Vzz_1e21_V_per_m2": -1.7, "asymmetry": 0.9, "Vzz_axis": "at 55° to its shortest bond (to Sb)"}, "Sb1": {"Vzz_1e21_V_per_m2": 9.3, "asymmetry": 0.94, "isotope": "121Sb", "quadrupole_coupling_size_MHz": 122, "highest_NQR_line_MHz": 32.6}, "Sb2": {"Vzz_1e21_V_per_m2": 7.72, "asymmetry": 0.88, "isotope": "121Sb", "quadrupole_coupling_size_MHz": 101, "highest_NQR_line_MHz": 27.3}, "Sb3": {"Vzz_1e21_V_per_m2": -8.39, "asymmetry": 0.97, "isotope": "121Sb", "quadrupole_coupling_size_MHz": 110, "highest_NQR_line_MHz": 29.3}, "Sb4": {"Vzz_1e21_V_per_m2": -8.6, "asymmetry": 0.97, "isotope": "121Sb", "quadrupole_coupling_size_MHz": 113, "highest_NQR_line_MHz": 30.0}}}, "ground_state": {"method": "r²SCAN+rVV10", "program": "our DFT code", "energy_above_hull_meV_per_atom": 68, "magnetic_order": "none"}, "notes_on_the_results": {"notes": ["At Pt, a coarser mesh of k-points changes the gradient by 5%.", "By Löwdin's projections in our DFT code, Pt's d orbitals hold 8.99 electrons, and dxy + dx²−y² − (dxz + dyz)/2 − dz² is −0.07, with z along the axis of Vzz. These counts move charge from anions to cations, so they compare only between sites with like neighbours, and to about 0.03 electron. A positive imbalance makes Vzz more positive, but uneven p orbitals, which aren't counted, often outweigh it.", "The gradient at Pd and Pt is what is left of large parts that cancel. In our repeats of gradients over 0.3 × 10²¹ V/m² that passed our other checks, our DFT code's and VASP's sizes differed by over a quarter at 3 of 36 sites of Pd.", "At Pd, Sb1, Sb2, Sb3 and Sb4, a coarser mesh of k-points may change the gradient by up to a quarter, or by 0.04 × 10²¹ V/m² where it is small.", "Where the asymmetry is near 1, Vzz's sign and axis say little."]}, "run_times": {"this_property": ["Our DFT code, r²SCAN+rVV10 single point with electric field gradients (16 atoms, 500 k-points): 1.7 min on 16 vCPUs (Intel Xeon).", "Our DFT code, r²SCAN+rVV10 single point with electric field gradients on a coarser k-mesh as a check (16 atoms, 6×6×6 k-mesh): 68 s on 4 vCPUs (Intel Xeon).", "Our DFT code, r²SCAN+rVV10 single point (16 atoms, 6×6×6 k-mesh): 35 s on 16 vCPUs (AMD EPYC).", "Together these used 41 vCPU-minutes."]}}